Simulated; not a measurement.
{"formula": "Sc2Te3", "space_group": "P2_1/m", "property": "band gap under pressure", "method": {"name": "r²SCAN+rVV10, from cells of slightly less and more volume with the shape and atoms relaxed, at 0 K", "program": "dft", "known_error": "In our tests of r²SCAN on nine mostly stiff crystals without moments, the gap's dE/d ln V was on average 1.0 eV from the measured one and its dE/dP 7 meV per GPa, though a soft crystal's error per GPa can be many times that."}, "notes": ["The remaining notes are on the crystal's structure and ground state.", "The ground state's two gaps alone don't show whether spin–orbit coupling has inverted the bands.", "With spin–orbit coupling a gap in r²SCAN+rVV10 is usually too narrow, unless the bands are inverted, so it needn't be nearer the real one than the gap without."], "caution": "Some of these results are doubtful; see the notes after them.", "values": {"gap_slope_with_pressure_meV_per_GPa": -96.1, "gap_slope_with_log_volume_eV": 3.66, "least_direct_gap_slope_with_log_volume_eV": 3.23, "hydrostatic_bulk_modulus_GPa": 38.1}, "structure": {"cell": {"a": 7.201, "b": 4.113, "c": 10.368, "beta": 102.78}, "sites": [["Sc", "2e", 0.1324, 0.25, 0.1464], ["Sc", "2e", 0.2701, 0.25, 0.5102], ["Te", "2e", 0.5217, 0.25, 0.3256], ["Te", "2e", 0.748, 0.25, 0.0043], ["Te", "2e", 0.9657, 0.25, 0.6608]], "relaxed_in": "r²SCAN+rVV10", "starting_structure": "a calculated one from the Alexandria database"}, "ground_state": {"method": "r²SCAN+rVV10", "program": "dft", "energy_above_hull_meV_per_atom": 15, "band_gap_eV": 0.46, "band_gap_with_spin_orbit_eV": 0.19, "magnetic_order": "none"}, "notes_on_the_results": {"notes": ["With 2% less and more volume (steps of 0.02 in ln V), and the shape and atoms relaxed, the pressure changes by +0.80 and −0.72 GPa, which is a bulk modulus of 38.1 GPa. Each 1% of volume changes a by 0.37%, b by 0.29% and c by 0.37%, and the angles too.", "The r²SCAN+rVV10 gap changes by −74 meV when squeezed and by +72 meV when stretched, so dE/d ln V is 3.66 eV and dE/dP is −96.1 meV per GPa.", "The least direct gap changes by −65 meV when squeezed and by +65 meV when stretched, so its dE/d ln V is 3.23 eV and its dE/dP is −84.9 meV per GPa.", "Spin–orbit coupling more than halves the gap in r²SCAN+rVV10, so these values, which leave it out, may be far off.", "The remaining notes are on the crystal's structure and ground state.", "The crystal lies 15 meV per atom above another structure of this formula, a measured one (COD 9008008) in space group Fddd.", "In r²SCAN+rVV10, a gap as narrow as this crystal's is often half the real one, or less."]}, "run_times": {"this_property": ["r²SCAN+rVV10 relaxation in a fixed cell, 7 runs (10 atoms, 120 k-points): from 10 s (1 step) to 19 s (5 steps) on 16 vCPUs (AMD EPYC), summing to 1.8 min.", "r²SCAN+rVV10 single point with band energies, 3 runs (10 atoms, 80 k-points, bands at 49 k-points): 7 to 10 s each on 16 vCPUs (AMD EPYC), summing to 25 s.", "Together these used 35 vCPU-minutes."]}}